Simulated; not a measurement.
{"formula": "Hf4NiGe", "space_group": "I422", "property": "relaxed structure and formation energy", "method": {"name": "r²SCAN", "program": "dft", "known_error": "On alloys and other crystals with few anions or none in our tests, it missed measured formation enthalpies by 0.05 eV per atom and volumes by 1.5% on average. Its competing phases and elements may have used any of our builds. Put on one zero, their energies agreed within 0.13 meV per atom in nine of ten, but about one magnetic run in fifty ended in another state."}, "notes": ["A learned potential took the relaxation's first steps, and DFT finished it. No distortion of lower symmetry was looked for, except any that an order of spins or orbitals brings, so the crystal may be unstable against one.", "The values with spin–orbit coupling rest on a further run, with no atom moved. All the others leave it out.", "The hull is built from a list of measured and predicted phases of these elements, in the same method. Most of those were relaxed by a learned potential and then loosely by DFT, which in a few left the potential's cell as it was.", "In our tests the cohesive energies of 22 transition metals missed by 0.4 eV per atom on average, and a compound carries its elements' errors in proportion.", "The states at the Fermi level are averaged over about 0.1 eV.", "The formation energy is relative to hcp Hf, ferromagnetic fcc Ni and diamond Ge.", "Our list of phases has no other structure of this formula, so none was compared."], "values": {"formation_energy_eV_per_atom": -0.471, "energy_above_hull_meV_per_atom": 54, "cohesive_energy_eV_per_atom": 6.13, "band_gap_eV": 0.0, "states_at_fermi_level_per_eV_per_atom": 1.21, "unenhanced_sommerfeld_coefficient_mJ_per_K2_per_mol_of_atoms": 2.85, "density_g_per_cm3": 12.59, "volume_Å3_per_atom": 18.58, "magnetic_order": "none", "formation_energy_with_spin_orbit_eV_per_atom": -0.476, "band_gap_with_spin_orbit_eV": 0.0, "states_at_fermi_level_with_spin_orbit_per_eV_per_atom": 1.2, "dimensions_of_bonding": 3, "is_polar": false, "nearest_neighbours_Å": {"Ni–Ge": 2.66, "Hf–Ni": 2.77}, "neighbours": {"Hf": "2 Ni at 2.77 Å, 2 Ge at 2.77 Å and 11 Hf at 2.92 to 3.44 Å", "Ni": "2 Ge at 2.66 Å and 8 Hf at 2.77 Å", "Ge": "2 Ni at 2.66 Å and 8 Hf at 2.77 Å"}, "lowest_mixture_of_other_formulas": [{"formula": "Hf2Ge", "space_group": "I4/mcm", "share_of_atoms": 0.5, "formation_energy_eV_per_atom": -0.718, "structure_is_from": "the Materials Project"}, {"formula": "HfNi", "space_group": "Cmcm", "share_of_atoms": 0.333, "formation_energy_eV_per_atom": -0.5, "structure_is_from": "the Materials Project"}, {"formula": "Hf", "share_of_atoms": 0.167}], "energy_above_that_mixture_meV_per_atom": 54}, "structure": {"cell": {"a": 6.476, "c": 5.315}, "sites": [["Hf", "8j", 0.3406, 0.8406, 0.25], ["Ni", "2a", 0, 0, 0], ["Ge", "2b", 0, 0, 0.5]], "relaxed_in": "r²SCAN", "before_relaxation": {"source": "a calculated one from the Alexandria database", "space_group": "I422", "cell": {"a": 6.523, "c": 5.304}, "sites": [["Hf", "8j", 0.3412, 0.8412, 0.25], ["Ni", "2a", 0, 0, 0], ["Ge", "2b", 0, 0, 0.5]]}}, "notes_on_the_results": {"notes": ["No lower state came from starting with parallel or opposed spins."]}, "run_times": {"relaxation_and_ground_state": ["The learned potential PET-OMat, first guess at the structure, which DFT may not use (6 atoms): 13 s on 4 vCPUs (AMD EPYC).", "r²SCAN single point, 11 runs: from 12 s (6 atoms, 7×7×7 k-mesh, light settings) to 48 s (6 atoms, 7×7×7 k-mesh, spin-polarised, light settings) on 4 vCPUs (AMD EPYC), summing to 5.2 min.", "r²SCAN relaxation (6 atoms, 7×7×7 k-mesh, 5 steps): 23 s on 4 vCPUs (AMD EPYC).", "r²SCAN relaxation (6 atoms, 768 k-points, 5 steps): 15 s on 16 vCPUs (AMD EPYC).", "r²SCAN single point with band energies (6 atoms, 360 k-points, bands at 216 k-points): 33 s on 4 vCPUs (AMD EPYC).", "r²SCAN single point with density of states (6 atoms, 192 k-points, 1,536-point k-mesh for the density of states): 23 s on 4 vCPUs (AMD EPYC).", "r²SCAN+SOC single point with density of states (6 atoms, 192 k-points, 1,536-point k-mesh for the density of states): 35 s on 16 vCPUs (AMD EPYC).", "Together these used 40 vCPU-minutes."]}}